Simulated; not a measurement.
{"formula": "HoIr2", "space_group": "Fd-3m", "property": "relaxed structure and ground state", "method": {"name": "BEEF-vdW", "program": "VASP 6.6.1", "in_general": "The crystal is relaxed with density functional theory in VASP, a plane-wave PAW code, using BEEF-vdW, a nonlocal van der Waals functional that was trained on molecules, solids and surfaces, with spin. DFT starts from a learned potential's guess (PET-MAD or PET-OMat) where that lies near the starting structure, and from the starting structure too where the guess goes far. A few collinear magnetic orders are tried wherever a moment survives, and the relaxation keeps the starting symmetry unless such an order lowers it. All this is at 0 K, for perfectly ordered crystals, without zero-point energy, spin–orbit coupling or a Hubbard U. VASP gives the energies, forces and stresses, and our own optimiser moves the atoms and the cell, with the stress corrected for the finite cutoff.", "caveats": ["Holding 4f in the core can leave false steps in formation energy against La and Lu, which keep it in the valence. We haven't measured them in BEEF-vdW. A frozen 4f shell overstates the lanthanides' contraction. In our r²SCAN tests against measured cells, insulators' volumes were typically 2% too large with Pr or Nd and 1 to 2% too small with Dy to Tm, against 0.5% too large with Y, La or Lu.", "Our PAW files hold the 4f electrons of Ho in the core, as those of a trivalent ion, so its 4f moments and levels are left out unless a method treats that shell by name."]}, "notes": ["Ho is calculated as trivalent, with its 4f electrons held in the core, so their moment and levels are left out.", "Holding 4f in the core can leave false steps in formation energy against La and Lu, which keep it in the valence. We haven't measured them in BEEF-vdW. A frozen 4f shell overstates the lanthanides' contraction. In our r²SCAN tests against measured cells, insulators' volumes were typically 2% too large with Pr or Nd and 1 to 2% too small with Dy to Tm, against 0.5% too large with Y, La or Lu."], "structure": {"origin_choice": 2, "cell": {"a": 7.578}, "sites": [["Ho", "8a", 0.125, 0.125, 0.125], ["Ir", "16d", 0.5, 0.5, 0.5]], "relaxed_in": "BEEF-vdW", "starting_structure": "a measured one from the Crystallography Open Database", "before_relaxation": {"space_group": "Fd-3m", "origin_choice": 2, "cell": {"a": 7.503}, "sites": [["Ho", "8a", 0.125, 0.125, 0.125], ["Ir", "16d", 0.5, 0.5, 0.5]]}}, "values": {"volume_Å3_per_atom": 18.13, "density_g_per_cm3": 16.77, "formation_energy_eV_per_atom": -0.826, "band_gap_eV": 0.0, "magnetic_order_without_4f_moments": "none"}, "measured": ["Measured at an unlisted temperature: a = 7.503 Å (Felcher and Koehler, Physical Review 131, 1518, 1963; COD 1523599). The relaxed volume is 3.0% larger."], "notes_on_the_results": {"notes": ["Relaxed HoIr₂: space group Fd-3m, 6 atoms in the primitive cell, 18.13 Å³ per atom, 16.77 g/cm³", "Neighbours: Ho has 12 Ir at 3.14 Å and 4 Ho at 3.28 Å. Ir has 6 Ir at 2.68 Å and 6 Ho at 3.14 Å [icosahedron].", "Formation energy: −0.826 eV per atom, from hcp Ho (space group P6_3/mmc) and fcc Ir (space group Fm-3m).", "Magnetism: no moments. No lower state came from starting with parallel or opposed spins. Ho's 4f moment is left out, since its 4f electrons are held in the core.", "Band gap (BEEF-vdW): none, so it is a metal. The density of states at the Fermi level, averaged over about 0.1 eV, is 0.53 per eV per atom."]}, "run_times": {"this_calculation": ["VASP, BEEF-vdW single point, 9 runs (6 atoms): from 23 s (6×6×6 k-mesh, light settings) to 99 s (6×6×6 k-mesh, spin-polarised, light settings) on 16 vCPUs, summing to 7.5 min.", "The learned potential PET-OMat, finite-difference Hessian to precondition DFT's relaxation (6 atoms): 12 s on 4 vCPUs (Intel Xeon).", "VASP, BEEF-vdW relaxation (6 atoms, 6×6×6 k-mesh, 3 steps): 55 s on 16 vCPUs (AMD EPYC).", "VASP, BEEF-vdW single point with band energies (6 atoms, 432 k-points, bands at 45 k-points): 38 s on 16 vCPUs (Intel Xeon).", "Together these used 2.4 vCPU-hours."]}}